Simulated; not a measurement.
{"formula": "CrBr3", "space_group": "R-3", "property": "relaxed structure and ground state", "method": {"name": "BLYP", "program": "dft", "in_general": "The crystal is relaxed with density functional theory in a plane-wave PAW code, using BLYP, a GGA functional, with spin. DFT starts from a learned potential's guess (PET-MAD or PET-OMat) where that lies near the starting structure, and from the starting structure too where the guess goes far. A few collinear magnetic orders are tried wherever a moment survives, and the relaxation keeps the starting symmetry unless such an order lowers it. All this is at 0 K, for perfectly ordered crystals, without zero-point energy, spin–orbit coupling, a Hubbard U or long-range dispersion forces.", "caveats": ["It is sometimes given in P3, a subgroup of this structure's R-3."]}, "caution": "Some of these results are doubtful; see the notes after them.", "structure": {"cell": {"a": 6.604, "c": 33.971}, "sites": [["Cr", "6c", 0, 0, 0.1667], ["Br", "18f", -0.0297, 0.3036, 0.1238]], "relaxed_in": "BLYP", "starting_structure": "a measured one from the Crystallography Open Database", "before_relaxation": {"space_group": "R-3", "cell": {"a": 6.26, "c": 18.2}, "sites": [["Cr", "6c", 0, 0, 0.1667], ["Br", "18f", 0, 0.3333, 0.0887]]}}, "values": {"volume_Å3_per_atom": 53.47, "density_g_per_cm3": 2.26, "formation_energy_eV_per_atom": -0.865, "band_gap_eV": 1.48, "least_direct_gap_eV": 1.48, "magnetic_order": "ferromagnetic", "net_spin_moment_μB_per_formula_unit": 3.0, "largest_atomic_spin_moment_μB": 2.83}, "measured": ["The calculation began from the structure of COD 1010151 (Kongelige Norske Videnskapers Selskab, Forhandlinger 5, 42, 1932)."], "notes_on_the_results": {"notes": ["Relaxed CrBr₃: space group R-3, 8 atoms in the primitive cell, 53.47 Å³ per atom, 2.26 g/cm³", "Neighbours: Cr has 6 Br at 2.56 Å [CrBr₆ octahedron, angles 84 to 95°]. Br has 2 Cr at 2.56 Å (96° apart). The shortest Cr–Cr distance is 3.81 Å.", "The strongest bonds, judged by their lengths, form layers.", "DFT ends in this structure both from the starting structure and from a learned potential's guess.", "Formation energy: −0.865 eV per atom, from antiferromagnetic bcc Cr (space group Im-3m) and solid Br₂ (space group Cmce).", "Magnetism: undecided, since the lowest states are too close to rank with confidence. One has opposed spins and no net moment, and the results here are for another, which is ferromagnetic, with a net moment of 3.00 μB per formula unit (μ₀M = 0.163 T). The moments within atomic spheres, whose radii are about 0.4 of each atom's shortest bond and so grow with it, are Cr 2.83 μB.", "This is the lowest state found from 14 collinear starts. On the structure relaxed from parallel spins, rougher runs with fewer k-points give the states these energies in meV per Cr, by the share of Cr–Cr pairs that are opposed: none at 3.81 Å and all at 11.32 Å, 0.0; parallel, 0; 1/3 at 3.81 Å and all at 11.32 Å, +4.2; 1/3 at 3.81 Å and none at 11.32 Å, +4.2; all at 3.81 Å and none at 11.32 Å, +7.9. With the full k-points, and relaxed only where that promised a gain, the best other state lies within 0.1 meV per Cr of it. The list leaves out further states, from +7.6 up.", "Band gap (BLYP): 1.48 eV, direct, at the zone-boundary point k = (0, 0.5, 1). Both edges belong to the majority spin. The valence bands are as high at the zone-boundary point k = (0.5, 0, 0.5), to within 0.01 eV. The conduction bands are as low at a point near k = (0.32, 0.35, 0.42), to within 0.01 eV. Here k is in the reciprocal axes of the conventional cell."], "on_the_method": {"caveats": ["Its layers, chains or molecules are all but unbound in this functional, so its volume probably depends on where the relaxation stopped."]}}, "run_times": {"this_calculation": ["BLYP single point, 17 runs: from 4 s (8 atoms, 25 k-points, cell with vacuum, light settings) to 14 s (16 atoms, 16 k-points, spin-polarised, cell with vacuum, light settings) on 4 vCPUs (AMD EPYC), summing to 2.0 min.", "BLYP single point (16 atoms, 64 k-points, spin-polarised, light settings): 4 s on 16 vCPUs (AMD EPYC).", "BLYP relaxation, 6 runs (8 atoms, spin-polarised): from 6 s (25 k-points, cell with vacuum, 2 steps) to 59 s (50 k-points, 27 steps) on 4 vCPUs (AMD EPYC), summing to 2.3 min.", "BLYP relaxation, 3 runs (spin-polarised, cell with vacuum, 2 steps): from 5 s (8 atoms, 128 k-points) to 9 s (16 atoms, 64 k-points) on 16 vCPUs (AMD EPYC), summing to 20 s.", "BLYP single point with band energies, 2 runs (8 atoms, 128 k-points, spin-polarised, cell with vacuum): 9 s (bands at 60 k-points) and 20 s (bands at 51 k-points) on 16 vCPUs (AMD EPYC).", "BLYP single point with band energies (8 atoms, 128 k-points, bands at 15 k-points, spin-polarised, cell with vacuum): 16 s on 4 vCPUs (AMD EPYC).", "Together these used 32 vCPU-minutes."]}}